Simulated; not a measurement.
{"property": "how strain changes a point defect's energies", "host": "orthorhombic NiSi", "formula": "NiSi", "defect": "Pt on a site of Ni", "symbol": "Pt_Ni", "method": "Plane-wave PAW DFT, in a supercell of 96 sites with 4×4×4 k-points, Methfessel–Paxton smearing of 0.2 eV and the defect's own symmetry, at 0 K and without vibrations, dispersion or spin–orbit coupling. It started on that site and was rattled and relaxed, and no other site was searched. PBEsol relaxed the atoms to 0.005 eV/Å without strain, and to 0.01 at each strain of the series. r²SCAN and RPBE each moved the atoms again, without strain. Each method has its own lattice and elastic constants, and its cutoff's middle is 390 eV in PBEsol, 570 eV in r²SCAN and 390 eV in RPBE. Each relaxed cell was searched for lower electronic states of that symmetry. A strained one starts from the unstrained structure and magnetic order, so another form may come lower under strain. Dipoles come from the stress less the perfect supercell's, averaged over the defect's own symmetry.", "known_error": "On about 4×4×4 k-points the main method (PBEsol, or RPBE in Fe, Co and Ni) missed 63 measured volumes of solutes and vacancies in elemental metals by just over 25% of their mean size on average, with every clear sign right, which narrowly fails a mark that was set beforehand. It was worst in iron and for both vacancies that were checked, whose contractions came out about twice the measured ones. No compound was checked. The series' departures from straight lines depend on the k-mesh, and are unsure.", "definitions": "Strain and stress are positive in tension. The conventional cell's a lies along x and its b in the plane of x and y, and tensors are listed as xx, yy, zz, yz, xz and xy. The elastic dipole is minus the formation energy's slope in the strain, with the atoms' chemical potentials fixed. The relaxation volume is that energy's slope in the pressure, where 1 Å³ is 6.24 meV/GPa. It's the crystal's change of volume at a fixed number of sites. An atom's listed neighbours are only its nearest, and may leave out bonds that are over about a tenth longer. Under biaxial strain the crystal is a film on the named plane with a free face, and under uniaxial stress a bar along the named direction with free sides, both by linear elasticity.", "notes": ["In this host the slopes under biaxial strain or uniaxial stress depend on the k-mesh, and are rough. In four repeats on a finer k-mesh in this host, a slope under biaxial strain or uniaxial stress moved by 12 to 43% of its record's largest."], "host_crystal": {"space_group": "Pnma", "a_b_c_Å": {"PBEsol": [5.099, 3.359, 5.511], "r²SCAN": [5.111, 3.345, 5.568], "RPBE": [5.213, 3.378, 5.667]}, "volume_per_atom_Å3": {"PBEsol": 11.8, "r²SCAN": 11.9, "RPBE": 12.48}, "bulk_modulus_GPa": {"PBEsol": 182, "r²SCAN": 179, "RPBE": 156}, "elastic_constants_in_PBEsol_GPa": {"C11": 294, "C12": 178, "C13": 100, "C22": 244, "C23": 165, "C33": 246, "C44": 119, "C55": 142, "C66": 141}}, "structure_in_PBEsol": {"point_group_within_0.04_Å": "m", "in_words": "One Pt has 6 Si at 2.36 to 2.48 Å, and lies on a site of Ni, which in the perfect crystal has 6 neighbours at a mean 2.33 Å.", "nearest_atoms_Å": ["Pt 0.00 0.00 0.00", "Si -1.73 0.00 -1.60", "Si -0.96 -1.76 1.29", "Si -0.96 1.76 1.29", "Si 0.93 0.00 2.30", "Si 1.66 1.72 -0.61", "Si 1.66 -1.72 -0.61"]}, "Bader_charges_and_volumes_in_PBEsol": "Pt -1.60 e and 19.5 Å³; the perfect host's Ni -0.57 e and 12.2 Å³; the perfect host's Si +0.57 e and 11.4 Å³", "elastic_dipole_eV": {"PBEsol": [8.3, 7.9, 7.7, 0.0, -0.4, 0.0], "r²SCAN": [8.5, 8.0, 7.6, 0.0, -0.4, 0.0], "RPBE": [7.1, 6.8, 6.5, 0.0, -0.4, 0.0]}, "relaxation_volume_Å3": {"PBEsol": 7.0, "r²SCAN": 7.1, "RPBE": 7.0}, "slopes_of_the_formation_energy": {"meV_per_%_of_biaxial_strain": {"(0 0 1)": {"PBEsol": -78, "r²SCAN": -90, "RPBE": -74}}, "meV_per_%_of_strain_under_uniaxial_stress": {"[1 0 0]": {"PBEsol": -29, "r²SCAN": -30, "RPBE": -22}}}, "agreement_of_the_methods": "Each of the defect's volumes and slopes has 3 methods. Of the 3 that aren't close to zero, they agree on every sign, and their range is a median 18% of the largest size.", "series_in_PBEsol": {"hydrostatic_pressure": {"volume_change_%": [-1.5, 0.0, 1.5], "pressure_GPa": [2.82, 0.0, -2.63], "defect": {"change_in_formation_energy_meV": [123, 0, -115], "mean_distance_from_Pt_to_its_6_nearest_Si_Å": [2.418, 2.427, 2.437]}}, "biaxial_strain_on_(0 0 1)": {"strain_%": [-2.0, -1.0, 0.0, 1.0, 2.0], "stress_GPa": [-6.68, -3.2, 0.0, 2.91, 5.59], "volume_change_per_unit_strain": 0.92, "defect": {"change_in_formation_energy_meV": [172, 82, 0, -74, -140], "mean_distance_from_Pt_to_its_6_nearest_Si_Å": [2.413, 2.42, 2.427, 2.435, 2.442]}}, "uniaxial_stress_along_[1 0 0]": {"strain_%": [-1.0, 0.0, 1.0], "stress_GPa": [-1.74, 0.0, 1.46], "volume_change_per_unit_strain": 0.32, "defect": {"change_in_formation_energy_meV": [31, 0, -28], "mean_distance_from_Pt_to_its_6_nearest_Si_Å": [2.425, 2.427, 2.429]}}}, "run_times": ["PBEsol relaxation, in the DFT code (96 atoms): 12 s on 32 vCPUs (AMD EPYC).", "PBEsol relaxation and search for lower states of the perfect supercell, in the DFT code (96 atoms): 40 s on 32 vCPUs (AMD EPYC).", "PBEsol relaxation and search for lower states, in the DFT code (96 atoms): 179 s on 32 vCPUs (Intel Xeon).", "PBEsol relaxations and searches for lower states under strain of the perfect supercell, in the DFT code, 3 runs (96 atoms): 86 to 167 s each on 32 vCPUs (AMD EPYC).", "PBEsol relaxations and searches for lower states under strain, in the DFT code, 3 runs (96 atoms): 247 to 931 s each on 32 vCPUs (AMD EPYC, Intel Xeon).", "r²SCAN relaxation and search for lower states of the perfect supercell, in the DFT code (96 atoms): 93 s on 32 vCPUs (AMD EPYC).", "r²SCAN relaxation and search for lower states, in the DFT code (96 atoms): 248 s on 32 vCPUs (AMD EPYC).", "RPBE relaxation and search for lower states of the perfect supercell, in the DFT code (96 atoms): 44 s on 32 vCPUs (AMD EPYC).", "RPBE relaxation and search for lower states, in the DFT code (96 atoms): 177 s on 32 vCPUs (Intel Xeon)."]}